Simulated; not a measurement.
{"material": "amorphous P₀.₉Ca₀.₁O₂.₃₅ on GaN", "family": "amorphous insulators on GaN and silicon carbide", "design": {"channel": "GaN", "host": "P", "guest": "Ca", "share": 0.1, "nitrogen": 0}, "what": "one cell of amorphous P₀.₉Ca₀.₁O₂.₃₅", "formula": "Ca3O78P30", "method": "Quenched from the melt with the learned potential PET-MAD, which also gave the vibrations, and relaxed with its cell in r²SCAN (our DFT code). The gap with vibrations is from one snapshot, so its difference from the gap at rest is noisy. A gap is at Γ. It passes over one filled level for every 20 anions, and up to as many empty ones that are spread over fewer than ten atoms. The optical permittivity is from r²SCAN in VASP.", "check_against_measurements": {"summary": "Barriers for holes were compared with 18 photoemission values from three groups, mostly of simple oxides on GaN. A change of insulator within one group's values was 0.63 eV off, against 1.03 eV for predicting no change, but among the metal oxides alone it was hardly better than predicting no change. Barriers for electrons failed the same check (1.6 eV off, no better than no change), and oxynitrides, the interface's own dipole and the other properties are unchecked.", "properties": {"barrier for holes": {"bar": "missed, with an error in a change of 0.63 eV, where 0.5 was allowed and predicting no change gives 1.03", "least_change_taken_as_resolved": "0.65 eV"}}, "failed": {"barrier for electrons": "an error in a change of 1.63 eV, against a bar of 0.50 and 1.60 for predicting no change"}}, "known_limit": "Against 12 measured cases on GaN and SiC, ten of this method's conduction edges were within about 0.8 eV, as often high as low. MgO's was about 3 eV too low, and that of an oxide of Al and Ti 1.5 eV too high. So a change in the barrier for electrons between insulators was no better than predicting none.", "caveats": ["By our own rule, a cell is partly crystallised if its cations' strongest Bragg peak is over half a perfect crystal's. Glassy ones have 0.15 to 0.4 of it, and some lie between.", "The hybrid's gaps of these glasses can miss those of real films by about 2 eV either way. Silica's is 9.9 eV against a measured 8.9 (Afanas'ev and Stesmans, 2000), and MgO's barriers on GaN are 2.3 eV for holes and 0.1 for electrons, against a measured 1.2 and 2.8 (Supardan and colleagues, 2019)."], "quench_ps": 15.3, "partly_crystallised": false, "density_g_cm3": 2.274, "optical_permittivity_zz": 2.214, "gap_ev": {"r2scan": 4.979, "hse06": 6.168, "dielectric_dependent_pbe0": 9.153, "dielectric_dependent_pbe0_with_vibrations": 8.714}, "cations": {"Ca": {"anions_around": 6.333, "median_bond_angstrom": 2.391}, "P": {"anions_around": 4.0, "median_bond_angstrom": 1.572}}, "largest_force_left_ev_angstrom": 0.283, "structure_from_learned_potential": {"lattice_angstrom": [[12.284, 0.0, 0.0], [0.0, 12.284, 0.0], [0.0, 0.0, 12.284]], "sites_fractional": [["P", 0.5519, 0.9867, 0.243], ["O", 0.6722, 0.2356, 0.3541], ["O", 0.6401, 0.4888, 0.8439], ["P", 0.8123, 0.9791, 0.4665], ["P", 0.0433, 0.0256, 0.8635], ["O", 0.6458, 0.6863, 0.7953], ["O", 0.6488, 0.5396, 0.6136], ["P", 0.229, 0.6683, 0.3399], ["P", 0.4108, 0.5322, 0.4466], ["O", 0.3235, 0.0373, 0.0061], ["P", 0.5681, 0.5937, 0.8229], ["O", 0.2201, 0.7652, 0.405], ["O", 0.6638, 0.06, 0.7063], ["P", 0.7039, 0.4393, 0.5863], ["P", 0.8884, 0.3709, 0.9179], ["P", 0.2769, 0.329, 0.4217], ["O", 0.6605, 0.162, 0.5453], ["O", 0.2473, 0.0071, 0.6072], ["P", 0.2551, 0.5999, 0.113], ["O", 0.4816, 0.5665, 0.7411], ["O", 0.7866, 0.988, 0.8372], ["O", 0.606, 0.8815, 0.2355], ["O", 0.3696, 0.551, 0.5671], ["P", 0.2643, 0.9585, 0.9269], ["O", 0.9853, 0.48, 0.4363], ["O", 0.8455, 0.904, 0.0227], ["Ca", 0.3536, 0.0669, 0.4675], ["O", 0.2806, 0.2929, 0.2998], ["O", 0.1752, 0.4116, 0.4336], ["O", 0.6466, 0.1111, 0.8991], ["O", 0.4458, 0.1495, 0.8642], ["O", 0.287, 0.8423, 0.943], ["O", 0.6857, 0.9619, 0.5236], ["O", 0.8438, 0.873, 0.4234], ["O", 0.7631, 0.3399, 0.8965], ["P", 0.8775, 0.4093, 0.4307], ["O", 0.3281, 0.5907, 0.3669], ["O", 0.1138, 0.3404, 0.6877], ["O", 0.2875, 0.0019, 0.8095], ["O", 0.5847, 0.291, 0.8086], ["P", 0.2321, 0.1767, 0.2469], ["O", 0.9272, 0.3365, 0.024], ["O", 0.5231, 0.5537, 0.4193], ["O", 0.0005, 0.6706, 0.8679], ["O", 0.4793, 0.0075, 0.1295], ["P", 0.2049, 0.9652, 0.71], ["O", 0.1748, 0.8494, 0.7283], ["O", 0.7195, 0.6286, 0.2328], ["O", 0.8861, 0.2927, 0.4256], ["O", 0.9297, 0.586, 0.2288], ["P", 0.5419, 0.191, 0.919], ["O", 0.7668, 0.4813, 0.1351], ["O", 0.8857, 0.5013, 0.9087], ["Ca", 0.1838, 0.716, 0.8529], ["O", 0.0029, 0.5074, 0.7405], ["O", 0.5164, 0.6256, 0.9337], ["P", 0.6069, 0.2403, 0.4607], ["O", 0.5, 0.0309, 0.5842], ["O", 0.7341, 0.3738, 0.6983], ["O", 0.0607, 0.4072, 0.2597], ["O", 0.8143, 0.1931, 0.2122], ["O", 0.4314, 0.4449, 0.9868], ["O", 0.2141, 0.1026, 0.3391], ["P", 0.4679, 0.5477, 0.0307], ["O", 0.8108, 0.7872, 0.8567], ["O", 0.1117, 0.4139, 0.891], ["O", 0.2876, 0.9345, 0.1839], ["O", 0.2401, 0.6832, 0.2133], ["O", 0.9846, 0.1202, 0.9023], ["P", 0.6888, 0.5863, 0.1122], ["P", 0.6592, 0.0087, 0.8239], ["P", 0.3834, 0.638, 0.6656], ["P", 0.6179, 0.0439, 0.5872], ["O", 0.2407, 0.4859, 0.1501], ["O", 0.338, 0.14, 0.1782], ["P", 0.0884, 0.4673, 0.3581], ["O", 0.8215, 0.456, 0.5389], ["O", 0.5624, 0.2522, 0.0181], ["P", 0.8206, 0.5431, 0.2392], ["O", 0.8735, 0.0481, 0.5425], ["P", 0.7341, 0.139, 0.2793], ["O", 0.9443, 0.3306, 0.812], ["O", 0.7164, 0.6495, 0.0165], ["O", 0.099, 0.0372, 0.7494], ["P", 0.3533, 0.0188, 0.134], ["O", 0.7681, 0.0547, 0.3648], ["O", 0.8337, 0.6176, 0.7543], ["P", 0.8522, 0.9018, 0.9059], ["O", 0.5671, 0.5441, 0.1155], ["O", 0.2869, 0.6212, 0.7357], ["O", 0.644, 0.3575, 0.5115], ["O", 0.9695, 0.9165, 0.8521], ["O", 0.5911, 0.9139, 0.8409], ["O", 0.8013, 0.4657, 0.3402], ["O", 0.1255, 0.5883, 0.3518], ["P", 0.7643, 0.7289, 0.7541], ["O", 0.274, 0.2453, 0.505], ["O", 0.1369, 0.9838, 0.9437], ["O", 0.3862, 0.6235, 0.0902], ["P", 0.0638, 0.3904, 0.7817], ["P", 0.9387, 0.581, 0.8209], ["Ca", 0.1089, 0.3633, 0.0816], ["O", 0.4892, 0.2318, 0.4535], ["O", 0.149, 0.2099, 0.166], ["O", 0.4323, 0.7403, 0.6324], ["O", 0.4818, 0.0217, 0.3362], ["O", 0.3763, 0.4097, 0.4294], ["O", 0.7595, 0.7848, 0.6515], ["O", 0.1924, 0.6388, 0.0189], ["O", 0.6359, 0.0881, 0.2172], ["P", 0.6753, 0.3697, 0.8107]]}, "structure_after_r2scan": {"lattice_angstrom": [[12.253, -0.258, -0.29], [-0.258, 12.095, -0.856], [-0.29, -0.856, 11.391]], "sites_fractional": [["P", 0.5648, 0.9064, 0.2306], ["O", 0.6503, 0.1509, 0.3319], ["O", 0.6192, 0.5096, 0.8306], ["P", 0.8238, 0.9575, 0.4967], ["P", 0.0621, 0.0397, 0.8686], ["O", 0.6393, 0.7049, 0.7927], ["O", 0.6348, 0.5225, 0.5866], ["P", 0.2343, 0.6606, 0.3314], ["P", 0.4248, 0.5403, 0.4147], ["O", 0.3447, 0.0143, 0.0134], ["P", 0.555, 0.6168, 0.8168], ["O", 0.2645, 0.7704, 0.396], ["O", 0.6693, 0.0658, 0.7287], ["P", 0.6909, 0.4195, 0.5665], ["P", 0.876, 0.4001, 0.9257], ["P", 0.2799, 0.3494, 0.4607], ["O", 0.646, 0.1485, 0.5535], ["O", 0.2386, 0.9776, 0.5838], ["P", 0.2434, 0.5757, 0.0797], ["O", 0.4671, 0.5879, 0.7198], ["O", 0.7823, 0.0256, 0.8976], ["O", 0.5623, 0.7911, 0.1683], ["O", 0.4378, 0.6415, 0.518], ["P", 0.2676, 0.9379, 0.9214], ["O", 0.9843, 0.4872, 0.4462], ["O", 0.8897, 0.9271, 0.0508], ["Ca", 0.3504, 0.9794, 0.4319], ["O", 0.2927, 0.2987, 0.3274], ["O", 0.1726, 0.4224, 0.4552], ["O", 0.6367, 0.149, 0.9324], ["O", 0.4314, 0.1838, 0.9244], ["O", 0.2747, 0.8189, 0.9291], ["O", 0.6879, 0.9472, 0.5289], ["O", 0.8448, 0.8526, 0.4236], ["O", 0.7462, 0.3861, 0.9074], ["P", 0.8651, 0.4319, 0.4092], ["O", 0.3238, 0.5691, 0.3328], ["O", 0.0422, 0.3385, 0.6341], ["O", 0.2922, 0.9766, 0.8007], ["O", 0.5665, 0.3004, 0.8208], ["P", 0.2565, 0.1725, 0.2616], ["O", 0.9183, 0.3547, 0.0282], ["O", 0.5206, 0.5153, 0.3489], ["O", 0.9977, 0.7093, 0.8816], ["O", 0.5067, 0.9885, 0.1409], ["P", 0.1977, 0.9445, 0.6918], ["O", 0.1498, 0.8321, 0.7022], ["O", 0.7279, 0.6859, 0.2556], ["O", 0.8577, 0.3257, 0.3342], ["O", 0.9372, 0.626, 0.2556], ["P", 0.5387, 0.2365, 0.958], ["O", 0.7616, 0.5269, 0.1411], ["O", 0.9007, 0.5318, 0.9376], ["Ca", 0.1744, 0.6868, 0.8037], ["O", 0.0013, 0.5252, 0.7515], ["O", 0.5044, 0.656, 0.9362], ["P", 0.5918, 0.195, 0.4444], ["O", 0.4983, 0.0037, 0.5923], ["O", 0.7037, 0.3645, 0.6876], ["O", 0.0735, 0.4138, 0.2518], ["O", 0.8115, 0.1187, 0.1997], ["O", 0.4371, 0.4606, 0.952], ["O", 0.2305, 0.1026, 0.3526], ["P", 0.4652, 0.5669, 0.0245], ["O", 0.804, 0.8203, 0.8599], ["O", 0.1028, 0.3867, 0.8633], ["O", 0.3181, 0.9273, 0.2048], ["O", 0.2035, 0.6541, 0.1963], ["O", 0.0379, 0.1511, 0.9256], ["P", 0.6846, 0.6326, 0.1228], ["P", 0.6563, 0.0345, 0.8581], ["P", 0.3857, 0.67, 0.6446], ["P", 0.616, 0.0302, 0.5985], ["O", 0.2372, 0.4579, 0.0979], ["O", 0.3734, 0.133, 0.2062], ["P", 0.0913, 0.474, 0.3713], ["O", 0.8151, 0.4316, 0.5371], ["O", 0.5809, 0.3202, 0.0554], ["P", 0.8223, 0.5957, 0.259], ["O", 0.881, 0.0145, 0.6054], ["P", 0.7522, 0.071, 0.2875], ["O", 0.9066, 0.3525, 0.7981], ["O", 0.7146, 0.6806, 0.0188], ["O", 0.1099, 0.0356, 0.7446], ["P", 0.3817, 0.0076, 0.148], ["O", 0.8096, 0.056, 0.4071], ["O", 0.8214, 0.6214, 0.7746], ["P", 0.8611, 0.9337, 0.9287], ["O", 0.5661, 0.5737, 0.1168], ["O", 0.2767, 0.6128, 0.6474], ["O", 0.6377, 0.3239, 0.474], ["O", 0.9606, 0.9531, 0.8478], ["O", 0.5874, 0.9363, 0.866], ["O", 0.7959, 0.5287, 0.3654], ["O", 0.1332, 0.6007, 0.3846], ["P", 0.761, 0.7336, 0.7538], ["O", 0.2788, 0.2827, 0.5548], ["O", 0.1472, 0.9797, 0.9457], ["O", 0.373, 0.6242, 0.0946], ["P", 0.0308, 0.3864, 0.756], ["P", 0.9363, 0.6044, 0.8398], ["Ca", 0.1057, 0.3131, 0.0574], ["O", 0.4729, 0.1842, 0.4345], ["O", 0.182, 0.1867, 0.1596], ["O", 0.4139, 0.7853, 0.6946], ["O", 0.5154, 0.9368, 0.3468], ["O", 0.3763, 0.444, 0.4794], ["O", 0.7634, 0.7595, 0.6352], ["O", 0.192, 0.6126, 0.9741], ["O", 0.6874, 0.9569, 0.2369], ["P", 0.6534, 0.3862, 0.8108]]}, "run_times": ["r²SCAN and HSE06 on the channel's crystal in our DFT code (4 atoms): 11 s on 16 vCPUs (Intel Xeon).", "melt, quench and vibrations of the glass with PET-MAD, 6 runs (111 atoms): 1,485 to 1,646 s each on 4 vCPUs (Intel Xeon).", "r²SCAN relaxation of the glass in our DFT code, 6 runs (111 atoms): 611 to 1,165 s each on 16 vCPUs (Intel Xeon).", "levels of the glass in our DFT code, once with HSE06 and twice with dielectric-dependent PBE0, 6 runs (111 atoms): 354 to 525 s each on 16 vCPUs (Intel Xeon).", "melt and quench of the insulator on the channel with PET-MAD, 10 runs (288 atoms): 672 to 2,153 s each on 16 vCPUs (AMD EPYC, Intel Xeon).", "r²SCAN relaxation of the stack in our DFT code, 10 runs (378 atoms): 727 to 1,660 s each on 16 vCPUs (Intel Xeon)."]}